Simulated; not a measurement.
{"formula": "BiCo2BP2O10", "space_group": "P2_1/m", "property": "lattice thermal conductivity", "of": {"temperature_K": 600}, "method": {"name": "the phonons' Boltzmann equation with three-phonon, four-phonon and isotope scattering but none by spins, and wave-like tunnelling between branches, on forces from r²SCAN+U", "program": "The DFT code, phono3py 4.13 and FourPhonon 1.3, with our own scripts for the force constants", "known_error": "In our test of r²SCAN near 300 K on 7 crystals with such strongly damped phonons, it was typically a factor of 1.4 from the measured value, and mostly too low. None of those was a metal or a magnet, or held hydrogen."}, "notes": ["The conductivity is a mean over directions, for the perfect lattice as it is at 0 K, whether or not that survives to this temperature.", "The force constants were fitted to the forces in 36 randomly displaced supercells, with Born charges found by perturbation theory with PBEsol+U, on the crystal as relaxed in that, with a U of 3.32 eV on Co.", "The forces are those of the antiferromagnetic state that was calculated, at 0 K. Heat that the spins carry is left out, and so is their scattering of phonons. That scattering would lower the lattice's part, above all where the spins are disordered. In our test at 300 K, MnF₂, MnO and MnTe, and NiO and Fe₂O₃ with a U, came out at 0.7 to 1.4 times their measured conductivities, but Cr₂O₃ at 3.4 times.", "The strongest bonds set the cubic forces' share, which says little of a loosely held atom.", "The carriers' medians are weighted by the heat that each mode carries, and that of the free path needn't be the product of the other two. These medians follow whichever modes still carry the heat, so more scattering can raise them.", "Branches are counted from the lowest at each wavevector.", "The phonons' mesh has 147 wavevectors, and a listed mode's share of the heat is that of all its equivalent wavevectors together. The modes nearest Γ also stand for the longer waves that the mesh misses, so their shares, and those of the lowest frequencies, depend on the mesh.", "Tunnelling between branches is in the conductivity, and is left out of the shares of the heat and of the medians.", "The heat capacity and the diffusivity too are the vibrations' alone.", "Wavevectors q are in the reciprocal axes of the conventional cell.", "The vibrations are calculated without spin–orbit coupling, which can shift them with such heavy atoms.", "The remaining notes are on the crystal's structure and ground state.", "In our tests on oxides, the gap in r²SCAN with a U missed measured ones by 0.5 eV on average, and was about as often too wide as too narrow.", "With spin–orbit coupling a gap in r²SCAN+U is usually too narrow, so it needn't be nearer the real one than the gap without.", "r²SCAN+U can choose the wrong magnetic order, or give one to a crystal that really has none."], "caution": "Some of these results are doubtful; see the notes after them.", "values": {"conductivity_W_per_m_K": 2.0, "conductivity_by_axis_W_per_m_K": {"a": 1.9, "b": 2.0, "c": 2.0}, "principal_conductivities_W_per_m_K": [1.9, 2.0, 2.2], "isotopically_pure_conductivity_W_per_m_K": 2.0, "conductivity_in_100_nm_grains_W_per_m_K": 1.7, "conductivity_by_axis_within_one_100_nm_grain_W_per_m_K": {"a": 1.6, "b": 1.8, "c": 1.7}, "frequency_below_which_heat_is_carried_in_100_nm_grains_cm-1": {"50%": 61, "90%": 315}, "percent_of_heat_by_the_lowest_three_branches_in_100_nm_grains": 60, "lattice_thermal_diffusivity_mm2_per_s": 0.62, "isochoric_heat_capacity_MJ_per_m3_K": 3.27, "heat_carriers": {"median_free_path_nm": 18, "median_speed_km_per_s": 2.9, "median_lifetime_ps": 5.5, "percent_of_heat_capacity_that_carries_half_the_heat": 0.39}, "frequency_below_which_heat_is_carried_cm-1": {"50%": 51, "90%": 259}, "percent_of_heat_by_frequency_cm-1": {"0 to 100": 78, "100 to 200": 10, "200 to 300": 4, "300 to 400": 2, "400 to 500": 1, "500 to 600": 2, "over 600": 4}, "percent_of_heat_by_branch": {"1": 22, "2": 32, "3": 14, "4": 4, "5": 4, "6": 1, "7 to 96": 23}, "modes_that_carry_the_most_heat": [{"branch": 2, "at": "q = (1/7, 0, 0)", "equivalent_wavevectors": 2, "frequency_cm-1": 35, "speed_km_per_s": 3.4, "lifetime_ps": 32, "percent_of_heat": 7.9}, {"branch": 2, "at": "q = (0, 0, 1/7)", "equivalent_wavevectors": 2, "frequency_cm-1": 26, "speed_km_per_s": 3.4, "lifetime_ps": 27, "percent_of_heat": 5.1}, {"branch": 2, "at": "q = (1/7, 1/3, 0)", "equivalent_wavevectors": 4, "frequency_cm-1": 45, "speed_km_per_s": 3.3, "lifetime_ps": 11, "percent_of_heat": 4.7}, {"branch": 3, "at": "q = (0, 0, 1/7)", "equivalent_wavevectors": 2, "frequency_cm-1": 45, "speed_km_per_s": 5.4, "lifetime_ps": 8.8, "percent_of_heat": 4.1}, {"branch": 1, "at": "q = (0, 0, 1/7)", "equivalent_wavevectors": 2, "frequency_cm-1": 26, "speed_km_per_s": 3.5, "lifetime_ps": 20, "percent_of_heat": 4.0}, {"branch": 3, "at": "q = (1/7, 0, −1/7)", "equivalent_wavevectors": 2, "frequency_cm-1": 61, "speed_km_per_s": 4.8, "lifetime_ps": 8.2, "percent_of_heat": 3.8}, {"branch": 1, "at": "q = (0, 1/3, 0)", "equivalent_wavevectors": 2, "frequency_cm-1": 27, "speed_km_per_s": 3.0, "lifetime_ps": 11, "percent_of_heat": 2.6}, {"branch": 3, "at": "q = (1/7, 0, 0)", "equivalent_wavevectors": 2, "frequency_cm-1": 52, "speed_km_per_s": 4.3, "lifetime_ps": 6.5, "percent_of_heat": 2.5}], "heat_capacity_weighted_anharmonic_linewidth_percent_of_frequency": 4.2, "cubic_forces_at_classical_thermal_displacements_percent_of_harmonic": 18, "four_phonon_percent_of_heat_carrying_phonons_scattering": 12, "tunnelling_percent_of_conductivity": 29}, "structure": {"cell": {"a": 5.064, "b": 11.292, "c": 6.441, "beta": 108.2}, "sites": [["Bi", "2e", 0.2478, 0.25, 0.0612], ["Co", "4f", 0.1453, 0.605, 0.6603], ["B", "2e", 0.4327, 0.25, 0.5145], ["P", "4f", 0.299, 0.5638, 0.214], ["O", "2e", 0.1438, 0.25, 0.3596], ["O", "2e", 0.6216, 0.25, 0.3859], ["O", "4f", 0.0959, 0.5465, 0.346], ["O", "4f", 0.145, 0.6245, 0.9954], ["O", "4f", 0.4323, 0.0524, 0.1788], ["O", "4f", 0.4569, 0.1441, 0.6554]], "relaxed_in": "r²SCAN+U (U = 2.3 eV on Co)", "starting_structure": "a measured one from the Crystallography Open Database"}, "ground_state": {"method": "r²SCAN+U", "program": "dft", "energy_above_hull_meV_per_atom": 0, "magnetic_order": "antiferromagnetic"}, "notes_on_the_results": {"notes": ["The direction of the lowest principal value lies 23° from a.", "The conductivity would be 11% higher without four-phonon scattering, and unchanged in the relaxation-time approximation.", "Our own correction for the longest sound waves, which phono3py's mesh samples poorly, gives 15% of the conductivity.", "The grains' walls are taken to scatter every phonon. The conductivity in grains includes 0.59 W/(m K) of tunnelling, which was calculated again with the walls' scattering added to the modes' widths. The values by axis within one grain include tunnelling.", "Tunnelling isn't calculated again for the mean values without four-phonon scattering and with one isotope of each element, but is held at 0.59 W/(m K).", "By the fitted force constants, the lowest optical mode at Γ is 75 cm⁻¹, with 38% of its kinetic energy on Bi, 27% on O and 24% on Co; and the lowest mode of the waves that double the cell, at q = (0, 1/2, 0), is 43 cm⁻¹, with 39% of its kinetic energy on Bi, 28% on O, 21% on Co and 11% on P. A mode can be low because its atoms are heavy, so these shares needn't show which atom is held most loosely.", "At 600 K its phonons are strongly damped. Heat then also shifts their frequencies, which is left out, and can change the value by a third or more.", "A separate calculation of its harmonic spectrum, by frozen waves, found no imaginary mode at its own wavevectors.", "The remaining notes are on the crystal's structure and ground state.", "The ground state's band edges weren't searched for again with spin–orbit coupling, so its gap with that may be too wide."]}, "run_times": {"this_property": ["Drawing of randomly displaced supercells: 11 s on 4 vCPUs (AMD EPYC).", "r²SCAN+U single point, 40 runs (spin-polarised): from 75 s (192 atoms, 1 k-point) to 19 min (320 atoms, 4 k-points) on 16 vCPUs (AMD EPYC), summing to 3.7 h.", "PBEsol+U single point, 3 runs (64 atoms, spin-polarised): from 21 s (20 k-points) to 53 s (60 k-points) on 16 vCPUs (AMD EPYC), summing to 96 s.", "PBEsol+U search for the lowest filling of the orbitals (64 atoms, 4 k-points, spin-polarised, light settings): 76 s on 16 vCPUs (AMD EPYC).", "PBEsol+U relaxation (64 atoms, 20 k-points, spin-polarised, 6 steps): 40 s on 16 vCPUs (AMD EPYC).", "PBEsol+U single point with band energies, 3 runs (64 atoms, 60 k-points, spin-polarised): from 56 s (bands at 10 k-points) to 1.8 min (bands at 50 k-points) on 16 vCPUs, summing to 4.3 min.", "PBEsol+U DFPT permittivity and Born charges with their ground state (64 atoms, 20 k-points, spin-polarised): 49 min on 16 vCPUs (AMD EPYC).", "phono3py and FourPhonon, phonon Boltzmann transport with three-phonon scattering and randomly sampled four-phonon processes, after a fit of force constants to given forces (32 atoms, 147 three-phonon q-points): 15 min on 16 vCPUs (AMD EPYC).", "Together these used 78 vCPU-hours."]}}